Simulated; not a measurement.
{"formula": "Sr2WO5", "space_group": "C2/c", "property": "dielectric response", "method": {"name": "r²SCAN perturbation theory, at 0 K", "program": "dft"}, "notes": ["The indices and the reflectance, at normal incidence, hold well below the gap and above the vibrations, and the polarisability is by Clausius and Mossotti's relation. A single permittivity is a mean over directions, and the single index and the reflectance follow from the mean electronic permittivity. The principal indices are listed lowest first, and the birefringence is their spread.", "Tensors have x along a and y in the plane of a and b, and a Born tensor is that of the atom at its site's listed position, with a row for each direction of the field. An element's sites are numbered in the structure's order.", "The listed frequencies are harmonic, at Γ and transverse, with each degenerate set given once, and a negative one is imaginary. Stability away from Γ wasn't calculated.", "The values leave out spin–orbit coupling.", "The remaining notes are on the crystal's structure and ground state.", "The gap in r²SCAN is typically 20 to 30% too narrow, by our tests."], "caution": "Some of these results are doubtful; see the notes after them.", "values": {"static_permittivity": null, "electronic_permittivity": 4.12, "ionic_permittivity": null, "refractive_index": 2.03, "principal_refractive_indices": [2.0, 2.008, 2.079], "birefringence": 0.08, "reflectance_below_the_gap": 0.115, "electronic_polarisability_Å3_per_formula_unit": 14.3, "static_permittivity_tensor": null, "electronic_permittivity_tensor": [[4.07, 0, -0.09], [0, 4.0, 0], [-0.09, 0, 4.29]], "born_charges_e": [{"site": "Sr", "mean": 2.62, "tensor": [[2.61, -0.06, 0.08], [0.01, 2.82, -0.02], [0.07, -0.04, 2.44]]}, {"site": "W", "mean": 7.83, "tensor": [[7.45, -0.44, -0.76], [0.1, 6.73, -0.08], [-0.78, 0.98, 9.3]]}, {"site": "O1", "mean": -3.0, "tensor": [[-1.69, 0, 1.76], [0, -1.29, 0], [1.8, 0, -6.02]]}, {"site": "O2", "mean": -2.53, "tensor": [[-2.63, -0.92, -0.38], [-1.09, -2.8, -0.6], [-0.46, -0.56, -2.16]]}, {"site": "O3", "mean": -2.51, "tensor": [[-2.85, -1.06, -0.19], [-1.29, -2.74, -0.26], [-0.12, -0.18, -1.92]]}], "infrared_active_frequencies_cm-1": [-182, 95, 107, 129, 145, 148, 162, 186, 191, 220, 236, 259, 267, 296, 337, 347, 373, 374, 424, 526, 534, 587, 602, 620], "permittivity_that_each_adds": null, "other_optical_frequencies_cm-1": [84, 105, 125, 154, 165, 173, 183, 205, 221, 233, 344, 347, 428, 442, 465, 475, 598, 605, 656, 797, 881], "highest_polar_longitudinal_frequency_cm-1": 760}, "structure": {"cell": {"a": 11.365, "b": 5.675, "c": 7.717, "beta": 109.68}, "sites": [["Sr", "8f", 0.172, 0.474, 0.3356], ["W", "4a", 0, 0, 0], ["O", "4e", 0, 0.0697, 0.25], ["O", "8f", 0.1267, 0.2361, 0.5881], ["O", "8f", 0.129, 0.2256, 0.0394]], "relaxed_in": "r²SCAN", "starting_structure": "a calculated one from the Alexandria database"}, "ground_state": {"method": "r²SCAN", "program": "dft", "energy_above_hull_meV_per_atom": 64, "magnetic_order": "none"}, "notes_on_the_results": {"notes": ["The static permittivity is too unsure to count as a result. A vibration at Γ is imaginary, at 182i cm⁻¹, so in r²SCAN the crystal would distort, unless zero-point motion or heat holds it. The ions' response holds only at a minimum. Moving the atoms along the vibration at 182i cm⁻¹ would lower the space group to Cc. From the electrons and the real vibrations alone, the static permittivity would be 15.7 along b, and from 15.7 to 20.4 in the plane of a and c, with a mean of 17.3. That leaves out a polar vibration that came out imaginary or at zero, so a real crystal's value may be far higher for a field along that vibration's dipole.", "The lowest optical vibration's kinetic energy is 52% W and 39% O, and the highest one's 100% O.", "By site, the lowest vibration's kinetic energy is 52% W, 18% O3 and 12% O2.", "The structure's symmetry forbids piezoelectricity.", "The remaining notes are on the crystal's structure and ground state.", "The crystal lies 64 meV per atom above another structure of this formula, one from our own calculations in space group C2/m.", "Another structure of this formula, one from the Materials Project in space group Pnma, lies 51 meV per atom below the crystal."], "on_the_method": {"known_error": "In our tests against measurements, in r²SCAN, electronic permittivities under 5, in transition metals' compounds, were typically 10% off (4 crystals)."}}, "run_times": {"this_property": ["r²SCAN DFPT Γ-point phonons, permittivity and Born charges with their ground state (16 atoms, 45 k-points, further k-points of its own for the field's response): 29 s on 16 vCPUs (AMD EPYC)."]}}